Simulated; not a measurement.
{"subject": "Segregation of P in place of W to the coincidence interface of tetragonal WSi2(110) with Ta-terminated WC-type TaN(0001)", "series": ["Guests in place of W at the coincidence interface of tetragonal WSi2(110) with Ta-terminated WC-type TaN(0001), in which the guest changes", "P in place of W at the interfaces of WSi2 (C11b), in which the other material or the faces that meet changes"], "method": "Plane-wave PAW r²SCAN, at a cutoff of 510 eV, with no spin–orbit coupling, zero-point energy or entropy. The periodic cell has 135 sites and one guest for every 0.71 nm² of the interface, 9.0 Å from its images. Its size is fixed, and its second interface, whose atoms are held, is 13.7 Å away across the WSi2. The learned potential PET-MAD proposed forms at the interface from 57 starts. r²SCAN relaxed 6 of those forms, mostly the likeliest to be lowest. The perfect crystal, in a cell of 81 sites, was searched likewise. Throughout, the perfect crystal included, the guest replaces one W atom. It may prefer another sort of site, which isn't compared here. A guest beside a vacancy wasn't tried, and a large one may lie lower there. Nor was it tried on the sites of the TaN or inside that, where it may lie lower. Relaxations ran to 0.015 eV/Å, looser than the program's default, on 6 k-points with a Gaussian smearing of 0.25 eV. Each energy is a single point on 34 k-points, at a smearing of 0.15 eV, with a search for lower electronic states, extrapolated to no smearing. In those the program solves a few k-points and interpolates to the rest, which isn't its default, and the search's trials take a coarser mesh. The other cells' meshes are about as dense. The other methods are such single points on r²SCAN's lowest structures, scaled to their own volume of WSi2: PBEsol (480 eV, lengths × 0.9988) and RPBE (480 eV, lengths × 1.011). Neighbours are an element's atoms up to 1.25 times as far as its nearest. A segregation energy is a form's energy less that of the guest's lowest form in the perfect crystal, so a negative one means that the interface binds it. The perfect crystal's lowest form was also relaxed in r²SCAN in a cell of 432 sites. That changes its lowest energy by -0.07 eV in r²SCAN, -0.03 eV in PBEsol and -0.03 eV in RPBE, and the segregation energies count from there. Whether the guest would dissolve or precipitate isn't tested.", "known_errors": "In our tests on 6 cases at interfaces, twice the area moved the lowest segregation energy by 0.04 eV on average (8% of the mean size, and at most 0.11 eV), and the change in the work of separation by 0.07 eV on average (8% of the mean size, and at most 0.18 eV). Harder searches on other potentials found a form over 0.05 eV lower, in the bulk or at the interface, in none of 20 random cases, and on the faces in 4 of 20. None of those tests had a compound wire or SiO2. In MoSi2 and WSi2 a defect's energy can converge slowly with the cell's size. So a weak binding's sign may differ at a lower coverage. ", "lab_check": "Too few measurements could be compared to pass or fail our segregation energies at interfaces. Against the only one, a loosely measured enthalpy at Al's interface with Al₂O₃, r²SCAN bound the guest too weakly, by 57% of the measured size.", "clean_interface": {"method": "r²SCAN", "surface_cells_of_wire_and_partner": [4, 9], "angle_between_their_shortest_lattice_vectors_deg": 0.2, "wire_strain_percent": 0, "partner_principal_strains_percent": [3.1, 2.3], "wire_thickness_A": 13.7, "partner_thickness_A": 11.0, "wire_atoms_in_a_full_layer": 12, "wire_atoms_added_at_the_interface": 0, "wires_outer_layers": [{"atoms": 12, "spacing_from_the_partners_first_layer_A": 2.37}], "pairs_across_the_interface": {"Si-N": {"shortest_A": 3.71}, "Si-Ta": {"shortest_A": 2.53, "within_3.37_A": {"pairs_per_nm2": 26.8, "mean_A": 2.85}}, "W-N": {"shortest_A": 3.86}, "W-Ta": {"shortest_A": 2.58, "within_3.98_A": {"pairs_per_nm2": 24.0, "mean_A": 3.27}}}, "work_of_separation_J_m2": 4.76, "work_of_parting_one_layer_within_the_wire_J_m2": 4.04, "found_by": "learned potentials' searches over translations and the number of the wire's formula units, with the lowest forms relaxed in r²SCAN. The orientation and termination were chosen, and the interface was kept sharp."}, "in_the_perfect_crystal": [{"form": "in place of W", "r²SCAN": {"site_without_the_guest": {"neighbours": "10 Si at a mean 2.61 Å and 4 W at a mean 3.21 Å", "Voronoi_volume_A3": 13.4}, "guest_off_that_site_A": 0.71, "guest_to_neighbours_A": {"Si": [2.26, 2.26, 2.3, 2.66, 2.66], "W": [2.71, 3.34, 3.34]}, "guest_Voronoi_volume_A3": 13.7, "largest_move_of_the_host_A": 0.16, "guest_Bader_charge_e": -1.43}}], "at_the_interface": [{"form": "in place of W, 1.5 Å from the plane (the roomiest site)", "such_places_per_nm2": 1.41, "r²SCAN": {"site_without_the_guest": {"neighbours": "8 Si at a mean 2.63 Å, 1 Ta at a mean 2.58 Å and 2 W at a mean 3.19 Å", "Voronoi_volume_A3": 14.4}, "guest_off_that_site_A": 0.8, "guest_to_neighbours_A": {"Si": [2.32, 2.33, 2.52, 2.54, 2.7], "W": [2.6], "Ta": [2.69]}, "guest_Voronoi_volume_A3": 14.6, "largest_move_of_the_host_A": 0.48, "guest_Bader_charge_e": -1.44, "segregation_energy_eV": -3.76}}, {"form": "in place of W, 0.7 Å from the plane", "such_places_per_nm2": 1.41, "r²SCAN": {"site_without_the_guest": {"neighbours": "8 Si at a mean 2.61 Å, 2 Ta at a mean 2.86 Å and 2 W at a mean 3.21 Å", "Voronoi_volume_A3": 14.3}, "guest_off_that_site_A": 0.89, "guest_to_neighbours_A": {"Si": [2.24, 2.32], "Ta": [2.43, 2.51, 2.66]}, "guest_Voronoi_volume_A3": 14.4, "largest_move_of_the_host_A": 0.21, "guest_Bader_charge_e": -1.6, "segregation_energy_eV": -2.44}}, {"form": "in place of W, 0.5 Å from the plane", "such_places_per_nm2": 1.41, "r²SCAN": {"site_without_the_guest": {"neighbours": "8 Si at a mean 2.59 Å, 3 Ta at a mean 3.07 Å and 2 W at a mean 3.19 Å", "Voronoi_volume_A3": 14.2}, "guest_off_that_site_A": 1.1, "guest_to_neighbours_A": {"Si": [2.16, 2.34], "Ta": [2.37, 2.43, 2.61]}, "guest_Voronoi_volume_A3": 14.4, "largest_move_of_the_host_A": 0.23, "guest_Bader_charge_e": -1.58, "segregation_energy_eV": -2.38}}, {"form": "in place of W, 0.6 Å from the plane", "such_places_per_nm2": 1.41, "r²SCAN": {"site_without_the_guest": {"neighbours": "8 Si at a mean 2.62 Å, 3 Ta at a mean 3.01 Å and 2 W at a mean 3.21 Å", "Voronoi_volume_A3": 14.3}, "guest_off_that_site_A": 0.89, "guest_to_neighbours_A": {"Si": [2.27, 2.35, 2.65], "Ta": [2.47, 2.48, 2.55]}, "guest_Voronoi_volume_A3": 14.4, "largest_move_of_the_host_A": 0.31, "guest_Bader_charge_e": -1.49, "segregation_energy_eV": -2.3}}], "lowest_form": {"segregation_energy_eV": {"r²SCAN": -3.76, "PBEsol": -3.38, "RPBE": -3.21}, "agreement": "The methods agree on the sign. In r²SCAN, PBEsol and RPBE the interface binds the guest. They span 0.55 eV, or 15% of the largest."}, "cohesion": {"method": "The cell is parted between its two materials by 13 Å of vacuum, with a dipole correction, and relaxed. The change in the work of separation is the guest's energy on the faces less that in its lowest form at the interface (Rice and Wang's measure), so a positive one strengthens it and a negative one embrittles it. This is ideal brittle parting, with no plasticity, and it matters only as far as the guest gathers there. r²SCAN relaxed 3 forms on the faces, all but one from the potential. The two materials stay joined at the cell's second interface.", "lab_check": "This sort missed its lab check, of the sign of a guest's effect on adhesion. With the guest in the lowest form that counted on either face, r²SCAN (in some cases r²SCAN+rVV10) had the right sign in 12 of 13 cases where it lowers a measured adhesion, and in 6 of 11 where it raises one (3 of 11 before we found values on oxides' faces unsound, and stopped counting them). With the guest kept on the wire's face those were 9 of 13 and 9 of 11. Most of the measurements are loose, and a bare face can be far more reactive than a real one.", "doubts": ["Some of these results are doubtful; see the notes after them."], "with_the_guest_on_the_face_of_the_wire": {"form": "1.7 Å beyond the outermost plane of the face of WSi2, with one W site left empty 3.3 Å away", "r²SCAN": {"site_without_the_guest": {"neighbours": "8 Si at a mean 2.58 Å and 2 W at a mean 3.15 Å"}, "guest_off_that_site_A": 3.29, "guest_to_neighbours_A": {"Si": [2.21, 2.21], "W": [2.63]}, "largest_move_of_the_host_A": 0.12, "guest_Bader_charge_e": -1.33, "change_in_work_function_eV": 0.56, "segregation_energy_eV": -6.01}, "change_in_work_of_separation_eV_per_guest": {"r²SCAN": -2.25, "PBEsol": -1.93, "RPBE": -2.19}, "at_this_coverage": {"r²SCAN": {"J_m2": -0.51, "percent_of_the_clean_work": -10.7}}, "agreement": "The methods agree on the sign. In r²SCAN, PBEsol and RPBE it lowers the work of this parting, which isn't the easiest. They span 0.32 eV, or 14% of the largest."}, "with_the_guest_on_the_face_of_the_other_material": {"form": "1.8 Å beyond the outermost plane of the face of TaN, with one W site left empty on the other face", "r²SCAN": {"site_without_the_guest": {"neighbours": "8 Si at a mean 2.58 Å and 2 W at a mean 3.15 Å"}, "guest_to_neighbours_A": {"Ta": [2.48, 2.49, 2.51], "N": [3.21]}, "largest_move_of_the_host_A": 0.09, "guest_Bader_charge_e": -1.09, "change_in_work_function_eV": 0.22, "segregation_energy_eV": -7.15}, "change_in_work_of_separation_eV_per_guest": {"r²SCAN": -3.39, "PBEsol": -3.06, "RPBE": -3.22}, "at_this_coverage": {"r²SCAN": {"J_m2": -0.77, "percent_of_the_clean_work": -16.1}}, "agreement": "The methods agree on the sign. In r²SCAN, PBEsol and RPBE it lowers the work of separation of the interface. They span 0.33 eV, or 10% of the largest."}, "notes_on_the_results": {"doubts": ["In r²SCAN, on the faces, the cell without the guest is magnetic, which may be an artefact.", "The clean WSi2 parts more easily within itself, so this isn't where the joint would break, and its own atoms may also gain by staying on the other face."]}}, "structure": {"about": "The lowest form at the interface, relaxed in r²SCAN, in Å, from the guest outwards. The interface is normal to z.", "cell": [[9.029, 0.0, 0.0], [4.46, 7.851, 0.0], [-0.123, 0.212, 24.719]], "atoms": "P 0.00 0.00 0.00; Si 0.63 1.06 -1.97; Si 1.93 -1.15 0.61; Si -1.62 -0.28 -1.91; Si 1.87 1.60 0.62; W 0.64 -1.63 -1.92; Ta -0.46 0.17 2.64; Si -0.46 -2.58 0.65; Si -0.60 3.02 0.51; Si -3.00 -1.21 0.64; Si -2.79 1.69 0.50; W -1.65 2.32 -1.91; Si 2.90 -0.32 -1.91; Ta 2.51 0.18 2.79; Ta 1.08 -2.40 2.78; Si -1.60 -2.93 -1.88; W 1.76 -3.60 0.27; Ta 0.93 2.79 2.74; W 4.01 0.30 0.34; Si 0.61 3.60 -1.91; Ta -1.98 -2.36 2.77; W 2.85 2.29 -1.95; W -0.49 0.37 -4.18; Ta -1.96 2.79 2.75; Ta -3.44 0.22 2.74; N 0.99 1.05 4.18; Si -3.88 0.99 -1.89; N -0.47 -1.54 4.18; W -3.82 -1.60 -1.91; W -2.72 -3.71 0.35; Si 1.77 -0.95 -4.18; N -1.97 1.05 4.17; Si -0.46 -2.24 -4.17; Si 1.77 1.68 -4.24; Si 4.04 2.88 0.09; Si -2.73 -0.95 -4.21; N 2.55 -1.55 4.20; Si -0.51 2.97 -4.20; Si -2.74 1.67 -4.19; Ta 3.99 2.82 2.63; Si -5.04 -2.39 0.07; N -0.50 3.68 4.19; Ta -0.49 0.17 5.59; N -3.49 -1.55 4.19; W 1.80 -3.57 -4.20; W 4.03 0.36 -4.19; N 4.03 1.06 4.16; N 2.49 3.68 4.15; Ta -4.94 -2.40 2.62; W -2.72 -3.56 -4.18; Ta 2.52 0.17 5.61; Ta 1.04 -2.44 5.60; Ta 1.00 2.79 5.59; Ta -1.97 -2.44 5.60; Si 3.99 2.97 -4.20; Ta -2.01 2.79 5.58; Si 5.13 3.62 -1.98; Ta -3.50 0.18 5.59; Si 0.63 1.04 -6.48; W 0.67 -1.58 -6.45; Si -1.59 -0.25 -6.49; Si -4.96 -2.24 -4.20; W -1.62 2.35 -6.47; Si -6.14 -2.94 -2.00; Si 2.93 -0.26 -6.47; N 1.01 1.03 7.03; N -0.49 -1.58 7.03; Si -1.60 -2.89 -6.46; N -2.00 1.03 7.02; Ta 4.01 2.79 5.56; Si 0.63 3.67 -6.46; W 2.90 2.36 -6.47; N 2.54 -1.58 7.03; Si 2.92 -2.89 -6.49; W -3.85 -1.57 -6.46; N 5.51 3.68 4.16; Ta -4.98 -2.44 5.58; N -0.52 3.65 7.02; N -3.49 -1.59 7.03; N 4.01 1.03 7.02; N 2.49 3.65 7.02; Si 5.16 1.04 -6.46; Ta -0.50 0.14 8.47; W -0.47 0.40 -8.73; Ta 2.52 0.14 8.47; Ta 1.02 -2.47 8.44; Si 1.77 -0.91 -8.70; Ta 0.98 2.76 8.47; Si -0.43 -2.20 -8.69; Ta -1.99 -2.47 8.48; Si 5.16 3.66 -6.48; Ta -2.03 2.76 8.42; Si 1.78 1.73 -8.76; Ta -3.50 0.14 8.45; Si -2.73 -0.89 -8.76; Si -0.48 3.03 -8.76; Si -2.72 1.73 -8.80; W 1.82 -3.52 -8.74; N 5.49 3.65 7.00; W 4.05 0.43 -8.73; Ta 3.99 2.76 8.42; W -2.71 -3.51 -8.72; N 1.01 1.01 9.88; N -0.49 -1.61 9.90; N -2.01 1.01 9.86; Si 4.04 3.03 -8.77; Ta -4.99 -2.48 8.46; Si -4.97 -2.20 -8.76; N 2.54 -1.62 9.87; N -0.54 3.60 9.86; N -3.51 -1.62 9.91; N 4.01 0.98 9.86; N 2.47 3.60 9.90; W 0.64 -1.53 -10.98; Si 0.72 1.02 -11.10; Si 2.90 -0.23 -10.79; Si -1.61 -0.26 -11.08; Si -1.53 -2.84 -10.80; W -1.48 2.35 -10.99; Ta -0.47 0.20 11.33; Ta 1.05 -2.47 11.28; W 2.90 2.44 -11.01; Ta 2.56 0.13 11.40; Ta 0.93 2.66 11.36; Si 0.68 3.81 -11.09; W -3.88 -1.49 -11.00; Ta -2.15 2.81 11.21; N 5.44 3.64 9.79; Si 2.85 -2.80 -11.11; Ta -3.47 0.09 11.31; Ta -1.98 -2.53 11.41; Ta 3.98 2.71 11.25; Si 5.14 1.16 -11.14; Ta -4.99 -2.55 11.33; Si 5.21 3.69 -11.25"}, "run_times": ["relaxations with the learned potential PET-MAD, which propose the guest's sites, 3 runs (81 to 135 atoms): 76 to 336 s each on 16 vCPUs (AMD EPYC, Intel Xeon).", "r²SCAN relaxation, 17 runs (81 to 135 atoms): 75 to 1,408 s each on 8 vCPUs (AMD EPYC, AMD EPYC 9755, Intel Xeon).", "r²SCAN single point, with a search for lower electronic states, in the DFT code, 4 runs (81 atoms): 194 to 956 s each on 8 vCPUs (AMD EPYC, Intel Xeon).", "PBEsol stresses of the perfect crystal, for its lattice, in the DFT code (3 atoms): 22 s on 16 vCPUs (AMD EPYC).", "PBEsol single point, with a search for lower electronic states, in the DFT code, 4 runs (81 atoms): 87 to 263 s each on 8 vCPUs (AMD EPYC, Intel Xeon).", "RPBE stresses of the perfect crystal, for its lattice, in the DFT code (3 atoms): 25 s on 16 vCPUs (AMD EPYC).", "RPBE single point, with a search for lower electronic states, in the DFT code, 4 runs (81 atoms): 119 to 252 s each on 8 vCPUs (AMD EPYC, Intel Xeon).", "r²SCAN single point, with a search for lower electronic states, in the DFT code, 5 runs (135 atoms): 644 to 1,956 s each on 16 vCPUs (AMD EPYC, Intel Xeon).", "PBEsol single point, with a search for lower electronic states, in the DFT code, 5 runs (135 to 432 atoms): 21 to 71 s each on one H100.", "PBEsol single point, with a search for lower electronic states, in the DFT code, 2 runs (135 atoms): 25 to 65 s each on one H200.", "RPBE single point, with a search for lower electronic states, in the DFT code, 5 runs (135 to 432 atoms): 24 to 68 s each on one H100.", "RPBE single point, with a search for lower electronic states, in the DFT code, 2 runs (135 atoms): 36 to 62 s each on one H200.", "r²SCAN relaxation, in which at least one calculation stopped for want of memory, 2 runs: 560 to 1,069 s each on 8 vCPUs (AMD EPYC).", "r²SCAN relaxation (135 atoms): 15 s on one H200.", "r²SCAN relaxation, 2 runs (135 to 432 atoms): 16 to 18 s each on one H100.", "r²SCAN single point, with a search for lower electronic states, in the DFT code (135 atoms): 140 s on one H200.", "r²SCAN single point, with a search for lower electronic states, in the DFT code, 4 runs (135 to 432 atoms): 40 to 216 s each on one H100."]}